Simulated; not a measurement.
{"material": "amorphous Si₉₀Zr₁₀ oxide", "nominal_atomic_percent": {"O": 66.67, "Si": 30.0, "Zr": 3.33}, "how_its_cells_were_made": "The learned potential PET-MAD-S 1.6 cooled 6 melts of about 100 atoms (starting temperature 4300 to 4500 K) at 95 to 99 K/ps, with its pressure corrected to DFT's, to 45% of their starting temperature, and then to 300 K in a few ps. VASP, in r²SCAN+rVV10 without spin, then relaxed each glass's atoms and volume at 0 K. Springs kept the hot anions from pairing. So fast a quench leaves more disorder than a real glass has, and the composition may really crystallise or unmix.", "cell": "Number 1 of 6. One cell's values scatter about the glass's.", "atoms_in_the_cell": {"O": 66, "Si": 30, "Zr": 3}, "structure": {"method": "A learned potential's quench, last relaxed in r²SCAN+rVV10 by our DFT code.", "cubic_cell_side_angstrom": 11.468, "positions_angstrom": {"O": [[2.0, 2.64, 5.97], [1.43, 0.8, 10.38], [6.33, 9.5, 8.69], [11.18, 4.7, 8.57], [5.28, 8.15, 1.52], [9.38, 5.69, 7.03], [11.11, 6.83, 5.29], [10.1, 8.2, 7.28], [7.62, 4.11, 5.13], [0.95, 9.28, 2.17], [5.03, 8.61, 6.7], [1.51, 3.28, 10.09], [7.94, 2.75, 0.03], [9.17, 5.98, 9.66], [0.87, 7.01, 7.81], [5.39, 4.17, 3.72], [0.27, 4.75, 0.52], [2.44, 0.05, 6.32], [1.68, 5.77, 9.96], [3.44, 4.86, 5.23], [10.83, 5.45, 2.93], [3.31, 8.96, 3.15], [0.9, 9.63, 7.37], [11.14, 7.21, 1.12], [6.23, 4.87, 7.9], [7.48, 9.56, 5.81], [3.75, 2.14, 10.8], [7.63, 7.92, 2.41], [1.44, 7.12, 3.59], [9.15, 5.5, 0.73], [6.38, 1.84, 4.6], [6.49, 0.99, 1.41], [11.4, 1.13, 8.24], [5.69, 8.92, 4.11], [7.5, 7.44, 11.37], [1.39, 9.56, 4.8], [8.71, 0.31, 0.34], [2.04, 4.8, 7.39], [8.04, 10.72, 2.82], [11.33, 0.04, 5.84], [6.94, 9.9, 0.63], [10.26, 9.47, 0.6], [5.49, 11.13, 5.8], [7.25, 7.45, 7.62], [8.52, 7.21, 5.23], [5.48, 3.4, 0.81], [6.87, 5.24, 10.46], [9.39, 1.78, 6.77], [4.32, 6.59, 3.33], [10.14, 8.71, 3.2], [8.27, 1.3, 9.29], [11.4, 8.58, 9.66], [7.45, 3.15, 2.58], [0.94, 4.72, 4.85], [4.4, 1.89, 6.33], [10.68, 10.98, 10.09], [2.82, 1.72, 8.35], [8.9, 9.11, 9.81], [10.4, 1.99, 10.62], [8.63, 3.66, 8.34], [9.46, 10.82, 7.54], [6.83, 1.71, 7.2], [2.94, 4.39, 0.49], [5.14, 6.96, 9.04], [5.67, 6.21, 5.41], [4.54, 4.49, 9.95]], "Si": [[1.11, 5.55, 8.46], [2.11, 4.25, 5.86], [5.85, 9.56, 5.64], [11.38, 0.91, 9.85], [0.36, 6.01, 4.09], [5.71, 5.41, 9.33], [6.84, 8.35, 1.07], [6.75, 3.32, 4.03], [10.67, 5.69, 1.32], [8.83, 1.58, 10.81], [10.3, 9.5, 10.46], [1.76, 8.72, 3.46], [7.56, 11.21, 1.35], [10.41, 0.56, 7.07], [1.58, 4.58, 11.07], [4.23, 3.62, 11.29], [4.68, 8.13, 3.03], [5.8, 8.1, 8.08], [2.44, 1.96, 9.88], [2.89, 1.55, 6.75], [6.82, 2.57, 1.2], [1.17, 10.55, 6.05], [9.6, 4.94, 8.49], [8.19, 6.03, 10.97], [8.24, 2.12, 7.88], [5.83, 1.25, 5.99], [9.81, 7.01, 6.15], [0.13, 8.41, 8.07], [10.96, 8.67, 1.81], [4.68, 5.44, 4.41]], "Zr": [[7.22, 5.63, 6.36], [8.29, 9.01, 3.85], [8.22, 9.37, 8.0]]}}, "density": {"method": "The volume that VASP's r²SCAN+rVV10 gave after the learned potential's quench.", "known_error": "It was 4% from the measured density (root mean square) in 45 oxide glasses and dense films.", "g_per_cm3": 2.39}, "thermal_conductivity": {"method": "Calculated by the harmonic theory of Allen and Feldman, in r²SCAN+rVV10 without spin, by our plane-wave PAW DFT code. That relaxed the cell's atoms again at its volume, to 0.003 eV/Å, and found its force constants by perturbation theory, at 500 eV and Γ. They were interpolated to 4×4×4 wavevectors, with the long-ranged forces of the Born charges. A mode's diffusivity sums its couplings to the others by the heat flux, and we gave that sum's delta function a Gaussian's standard deviation of 1.5 meV, which is four spacings of the lower half of the modes. The modes have Bose–Einstein statistics, and the structure is frozen at every temperature. Anharmonicity, the long free paths of sound waves, any electrons' heat and a film's interfaces are left out.", "known_error": "It usually reads low, and it failed its check on films. For about 55 bulk oxide glasses at room temperature, it gave a median 0.8 of the measured value, and 0.65 to 1.1 for eight in ten. About a quarter of those were measured as diffusivities, which we multiplied by our own heat capacities. For 19 oxide and nitride films the median was 0.8 too, but that range was 0.5 to 1.6, and it predicted the changes between one laboratory's films no better than assuming none. In–Zn and In–Ga–Zn oxides read 0.45 to 0.75, and no oxide of Hf or Zr could be checked. Other temperatures are nearly unchecked, and the cold values can be much lower still, as Si₃N₄'s was at 100 K.", "at_300_k_w_per_m_k": 0.824, "along_x_y_and_z_at_300_k_w_per_m_k": [0.814, 0.812, 0.846], "by_temperature_w_per_m_k": {"100 K": 0.405, "150 K": 0.567, "200 K": 0.68, "250 K": 0.762, "300 K": 0.824, "400 K": 0.909, "500 K": 0.962, "600 K": 0.996}}, "dielectric_response": {"method": "Perturbation theory in r²SCAN+rVV10 by our DFT code, on a shifted 2×2×2 mesh, with the ions' part from the harmonic modes at Γ. One soft mode can dominate that part in a cell.", "known_error": "These weren't themselves checked against measurements. In 356 oxide cells both constants were a median 2% above those of a method in VASP, whose static constant erred by about 25% against measured oxides. That one was 1.6 to 1.8 times too high for five of nine films with much La or Zr, and only 0.4 to 0.6 of the four highest measured constants, those of Nb₂O₅, SrTa₂O₆, LaLuO₃ and a bismuth borate.", "electronic_dielectric_constant": 2.24, "static_dielectric_constant": 4.32, "mean_born_charges_e": {"O": -1.66, "Si": 3.23, "Zr": 4.15}}, "run_times": ["r²SCAN+rVV10 relaxation, perturbation theory with a field and Allen–Feldman sums in our DFT code (99 atoms): 873 s on 16 vCPUs (AMD EPYC)."]}